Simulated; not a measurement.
{"formula": "PdPt6Ag", "space_group": "Amm2", "property": "electric field gradients and quadrupole couplings", "method": {"name": "r²SCAN", "program": "our DFT code", "known_error": "These runs use's own PAW data, which differ from the ground state's."}, "notes": ["The gradients are for atoms at rest. Vzz is the tensor's principal value of largest size. A coupling is the size of eQVzz/h, for the isotope's tabulated quadrupole moment Q (Stone, IAEA, INDC(NDS)-0833, 2021). A site's number counts its element's sites in the structure's order.", "Spin–orbit coupling is left out, which can move the gradients at and beside Pt. In our tests it moved some heavy elements' by next to nothing, and Bi's in Bi₂Se₃ by over half."], "caution": "Some of these results are doubtful; see the notes after them.", "structure": {"cell": {"a": 4.674, "b": 5.529, "c": 9.592}, "sites": [["Pd", "2a", 0, 0, 0], ["Pt", "2a", 0, 0, 0.5002], ["Pt", "2b", 0.5, 0, 0.3416], ["Pt", "4d", 0, 0.2436, 0.2476], ["Pt", "4e", 0.5, 0.2449, 0.5927], ["Ag", "2b", 0.5, 0, 0.8442]], "relaxed_in": "r²SCAN", "starting_structure": "a calculated one from the Alexandria database"}, "values": {"sites": {"Pd": {"Vzz_1e21_V_per_m2": -3.55, "asymmetry": 0.82, "isotope": "105Pd", "quadrupole_coupling_size_MHz": 56.7, "highest_NQR_line_MHz": 15.5}, "Pt1": {"Vzz_1e21_V_per_m2": 3.65, "asymmetry": 0.52, "Vzz_axis": "along c"}, "Pt2": {"Vzz_1e21_V_per_m2": -3.85, "asymmetry": 0.6, "Vzz_axis": "along b (towards a neighbouring Ag)"}, "Pt3": {"Vzz_1e21_V_per_m2": -2.7, "asymmetry": 0.74, "Vzz_axis": "along a"}, "Pt4": {"Vzz_1e21_V_per_m2": 4.06, "asymmetry": 0.91, "Vzz_axis": "at 38° to its shortest bond (to Pt)"}, "Ag": {"Vzz_1e21_V_per_m2": 2.49, "asymmetry": 0.05}}}, "ground_state": {"method": "r²SCAN", "program": "our DFT code", "energy_above_hull_meV_per_atom": 69, "magnetic_order": "none"}, "notes_on_the_results": {"notes": ["By Löwdin's projections in our DFT code, Pt1's d orbitals hold 8.95 electrons, and dxy + dx²−y² − (dxz + dyz)/2 − dz² is +0.09, with z along the axis of Vzz; Pt2's d orbitals hold 8.98 electrons, and dxy + dx²−y² − (dxz + dyz)/2 − dz² is −0.13, with z along the axis of Vzz; Pt4's d orbitals hold 9.00 electrons, and dxy + dx²−y² − (dxz + dyz)/2 − dz² is +0.12, with z along the axis of Vzz. These counts move charge from anions to cations, so they compare only between sites with like neighbours, and to about 0.03 electron. A positive imbalance makes Vzz more positive, but uneven p orbitals, which aren't counted, often outweigh it.", "The gradient at Pd, Pt1, Pt2, Pt3 and Pt4 is what is left of large parts that cancel. In our repeats of gradients over 0.3 × 10²¹ V/m² that passed our other checks, our DFT code's and VASP's sizes differed by over a quarter at 3 of 36 sites of Pd.", "At Pd and Ag, a coarser mesh of k-points may change the gradient by up to a quarter, or by 0.04 × 10²¹ V/m² where it is small.", "We haven't compared a gradient at Pt1, Pt2, Pt3 and Pt4 with measurement, so the known error doesn't cover it.", "Where the asymmetry is near 1, Vzz's sign and axis say little."]}, "run_times": {"this_property": ["Our DFT code, r²SCAN single point with electric field gradients (8 atoms, 3,240 k-points): 4.0 min on 4 vCPUs (Intel Xeon).", "Our DFT code, r²SCAN single point with electric field gradients on a coarser k-mesh as a check (8 atoms, 1,536 k-points): 1.7 min on 4 vCPUs (Intel Xeon).", "Our DFT code, r²SCAN single point (8 atoms, 768 k-points): 38 s on 4 vCPUs (AMD EPYC).", "Together these used 25 vCPU-minutes."]}}